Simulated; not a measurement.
{"material": "anatase TiO₂ with 4 Ga for Ti and 4 Ta for Ti in 8 formula units, in the lowest arrangement found, stress-free", "wanted": "its permittivity, soft modes and gap, as a capacitor's dielectric", "series": ["anatase TiO₂ with 4 M for Ti and 4 Ta for Ti in 8 formula units, in the lowest arrangement found, stress-free: M changes", "anatase TiO₂ with 4 Ga for Ti in 8 formula units, made neutral, in the lowest arrangement found, stress-free: what makes it neutral changes", "anatase TiO₂ with 4 Ga for Ti and 4 M for Ti in 8 formula units, in the lowest arrangement found, stress-free: M changes", "anatase TiO₂ with n times 1 Ga for Ti and 1 Ta for Ti, in the lowest arrangement found, stress-free: the share changes"], "method": "Plane-wave PAW DFT in VASP 6.6.1 (a patched build, r10), at 0 K and without spin, in a neutral periodic cell, Ga₄Ta₄O₁₆. It has a cutoff of 600 eV, mostly the GW potentials, a correction for Pulay stress, and 8 k-points, moved a quarter of a step off Γ. The learned potential PET-MAD relaxed all 6 distinct arrangements of the added and missing atoms. It then searched for distortions from 190 shaken starts, and PBEsol relaxed its lowest 2 minima and went on from the lowest. The arrangements had two searches, of which the second and longer favoured symmetric ones, and replaced the first only if PBEsol put it 3 meV per formula unit lower. As the cell repeats, its added Ga and Ta atoms form an endless network of sites under 4 Å apart. Each functional relaxed the atoms and the lattice itself, and went on downhill wherever a vibration at Γ was unstable, alone or with a strain, whose stiffness was taken from the learned potential. So only distortions with this cell's period were tried. Force constants are by central differences: along all 69 directions in PBEsol, and along the soft and polar ones (13 in r²SCAN+rVV10 and 13 in the LDA) in the others, with PBEsol's between the rest. Optical permittivities and Born charges are by perturbation theory, which VASP doesn't have for meta-GGAs. So each permittivity that is labelled r²SCAN+rVV10 has that functional's structure and forces, but PBEsol's optical part and Born charges on that structure. For fields of 1 MV/cm, the atoms are relaxed at fixed strain under the field's forces on their zero-field Born charges, with the symmetry that the field leaves. Gaps are on a finer mesh through Γ. A hybrid's is for the r²SCAN+rVV10 structure, as PBEsol's gap there plus the hybrid's change from it on a coarse mesh. The dielectric-dependent hybrid is PBE0 with its share of exact exchange set to 1 over PBEsol's mean optical permittivity there. In r²SCAN+rVV10 the force on an atom of Ga has a numerical ripple as it crosses the real-space grid. That was measured by sliding the whole crystal rigidly, at one k-point, and taken off the force constants, though some of it remains in the structure and in the values in a field. ", "definitions": "Permittivities are relative and at fixed strain, for one domain with classical ions at 0 K, and have no part from moving walls, hopping defects or carriers. a, b and c are the conventional axes of the ideal anatase structure, as this cell deforms them. Where it shears them, values along a, b and c are along the three perpendicular directions that lie nearest to them. A mean is a third of the trace. A numerical range is for every force constant being 0.1 eV/Å² stiffer or softer, and a permittivity is given as over a value where a direction that carries a dipole is too flat to resolve. The permittivity between two fields is the change in electric displacement over the change in field, each applied to the relaxed cell. An axis's soft mode is the lowest transverse vibration that gives at least a tenth of the ions' permittivity along it, or else the one that gives most. Where several give about a tenth, a slight change in the forces can change which that is. A negative frequency is an imaginary one. A polar distortion is one that allows a polarisation which the ions on their ideal sites wouldn't, and may be only a dopant's off-centring. Shifts are from the nearest ideal sites, less the anions' mean shift. Their polarisation has no part from the electrons, and includes that of the atoms that move around a dopant or vacancy, which isn't ferroelectricity. Space groups hold within 0.012 Å, and coordinations are Hoppe's effective ones. A cell's framework is the bonds of the cations on Ti's sites, up to 1.3 times each one's mean length. The cell counts as its phase while it keeps most of the ideal framework's bonds, gains few others, and keeps roughly its shape, so it may be tilted, distorted, or rebuilt around a dopant.", "known_errors": ["Against measurements, where the first method is judged by marks that were set beforehand. In these checks alone, a cell with any polar distortion counts as having a 1/ε of 0, since none of the measured crystals is ferroelectric.", "1/ε of rutile, anatase, SnO₂ and GeO₂ at room temperature, in r²SCAN+rVV10, PBEsol and the LDA: 7 values are off by a mean 27%, 31% and 21%, or with signs −23%, −31% and −19% (mark 20%). That misses.", "1/ε of rutile, titanates and BaZrO₃ under 50 K, in r²SCAN+rVV10, PBEsol and the LDA: 6 values are off by a mean 32%, 49% and 31%, or with signs −27%, −49% and −2.7% (mark 20%). That misses.", "1/ε between undoped oxides or their axes, in r²SCAN+rVV10, PBEsol and the LDA: 20 changes are off by 23%, 24% and 26% of their mean size (mark 50%); the sign is right in 20, 20 and 20 of 20 (mark 80%). That passes. Scored again afterwards, with each polar cell's own permittivity: 20 changes are off by 24%, 26% and 26% of their mean size; the sign is right in 20, 19 and 20 of 20.", "1/ε with doping or alloying, in rutile, perovskites and MgO, where Al in rutile has only a sign, in r²SCAN+rVV10, PBEsol and the LDA: 7 changes are off by 132%, 122% and 136% of their mean size (mark 50%); the sign is right in 8, 5 and 7 of 10 (mark 80%). That misses. Scored again afterwards, with each polar cell's own permittivity: 7 changes are off by 62%, 72% and 63% of their mean size; the sign is right in 8, 6 and 7 of 10.", "SrTiO₃'s permittivity between ±1 MV/cm at room temperature, from a fit that is probably extrapolated, and which of two directions in rutile a field lowers more, in r²SCAN+rVV10, PBEsol and the LDA: 1 value is off by 39%, 54% and 17%, or with signs 39%, 54% and 17% (mark 30%); the sign is right in 1, 1 and 1 of 1 (mark 100%). That misses.", "Undoped oxides' soft modes at room temperature, in r²SCAN+rVV10, PBEsol and the LDA: 11 values are off by a mean 17%, 27% and 15%, or with signs −14%, −27% and −9% (mark 15%). That misses.", "Undoped oxides' lattice constants at room temperature, in r²SCAN+rVV10, PBEsol and the LDA: 12 values are off by a mean 0.2%, 0.3% and 1.2%, or with signs −0.2%, −0.3% and −1.2% (mark 0.5%). That passes.", "Undoped oxides' optical permittivity, which for the first method is PBEsol's on its structure, in r²SCAN+rVV10, PBEsol and the LDA: 7 values are off by a mean 15%, 16% and 15%, or with signs 15%, 16% and 15% (mark 10%). That misses.", "Undoped oxides' gaps, mostly optical ones, in HSE06, the dielectric-dependent hybrid, r²SCAN+rVV10, PBEsol and the LDA: 18 values are off by a mean 8%, 6%, 29%, 42% and 40%, or with signs −2.6%, 3.0%, −29%, −42% and −40% (mark 10%); 11 changes are off by 38%, 20%, 38%, 48% and 43% of their mean size (mark 50%); the sign is right in 10, 11, 10, 9 and 10 of 11 (mark 80%). That passes.", "A ferroelectric cell's permittivity is that of one frozen domain. So a dopant or strain that makes it more polar can lower it here, and yet raise it at room temperature, by bringing the Curie point nearer. No such permittivity has a check against measurements.", "A finer k-mesh moved a soft mode's force constant by up to 0.1 eV/Å² in rutile, anatase and SrTiO₃, which is about 3% of a permittivity of 100, and 30% of one of 1,000. Equivalent axes can differ by as much. Four cases were repeated whole on finer meshes, which moved their gaps by under 1%.", "In the first 63 repeats in Quantum ESPRESSO, with other potentials, PBEsol's 1/ε differed by a median 3%. Soft crystals differed more: KTaO₃'s permittivity was about 330 here and 2,500 there, and BaO's 109 and 75.", "A doped cell is one arrangement, and not an average over them. So the arrangement, and the cell's shape, can decide the sign of a change, and of a trend with the share.", "The learned potential slightly favours polar forms. Of the first 135 cells that were searched again from another seed, two ended lower, by 1 and 4 meV per formula unit. "], "static_permittivity_along_a_b_c": {"r²SCAN+rVV10": [14.7, 14.7, 13.8], "PBEsol": [15.5, 15.5, 13.7], "LDA": [14.5, 14.5, 13.7]}, "mean_static_permittivity": {"r²SCAN+rVV10": 14.4, "PBEsol": 14.9, "LDA": 14.3}, "optical_permittivity_along_a_b_c": {"PBEsol on the r²SCAN+rVV10 structure": [4.48, 4.48, 4.5], "PBEsol": [4.47, 4.47, 4.51], "LDA": [4.47, 4.47, 4.5]}, "along b (the most polarisable axis in PBEsol)": {"static_permittivity's_numerical_range": {"r²SCAN+rVV10": [14.7, 14.8], "PBEsol": [15.4, 15.6], "LDA": [14.5, 14.6]}, "permittivity_between_fields_of_±1_MV_per_cm": {"r²SCAN+rVV10": 14.4, "PBEsol": 15.5, "LDA": 14.5}, "polarisation_gained_in_each_field_uC_per_cm2": {"r²SCAN+rVV10": [1.19, 1.19], "PBEsol": [1.28, 1.28], "LDA": [1.2, 1.2]}, "energy_stored_in_each_field_J_per_cm3": {"r²SCAN+rVV10": [0.59, 0.59], "PBEsol": [0.64, 0.64], "LDA": [0.6, 0.6]}}, "soft_mode_along_a_b_c_per_cm": {"r²SCAN+rVV10": [273, 273, 300], "PBEsol": [241, 241, 286], "LDA": [269, 269, 292]}, "its_share_of_the_ions'_permittivity": {"r²SCAN+rVV10": [0.28, 0.28, 0.14], "PBEsol": [0.11, 0.11, 0.11], "LDA": [0.28, 0.28, 0.15]}, "the_cell's_lowest_and_highest_optical_vibration_per_cm": {"PBEsol": [49, 852]}, "gap_eV": {"r²SCAN+rVV10": 4.04, "PBEsol": 3.47, "LDA": 3.47, "HSE06": 5.16, "dielectric-dependent hybrid": 5.66}, "dielectric-dependent_hybrid's_share_of_exact_exchange": 0.223, "space_group": {"r²SCAN+rVV10": "P2/c", "PBEsol": "P2/c", "LDA": "P2/c"}, "a_b_c_A": {"r²SCAN+rVV10": [3.817, 3.817, 9.912], "PBEsol": [3.823, 3.823, 9.988], "LDA": [3.789, 3.789, 9.93]}, "angles_deg": {"r²SCAN+rVV10": [89.9, 89.9, 89.9], "PBEsol": [89.8, 89.8, 89.9], "LDA": [89.8, 89.8, 89.9]}, "volume_per_formula_unit_A3": {"r²SCAN+rVV10": 36.1, "PBEsol": 36.5, "LDA": 35.64}, "what_explains_them_in_r²SCAN+rVV10": {"by_element": {"Ga": {"mean_bond_A": 1.981, "shortest_bond_A": 1.935, "coordination": 5.9, "largest_shift_A": 0.06, "mean_PBEsol_born_charge_along_a_b_c_e": [3.96, 3.96, 3.57]}, "Ta": {"mean_bond_A": 1.973, "shortest_bond_A": 1.917, "coordination": 5.9, "largest_shift_A": 0.06, "mean_PBEsol_born_charge_along_a_b_c_e": [5.8, 5.8, 5.84]}, "O": {"largest_shift_A": 0.05, "mean_PBEsol_born_charge_along_a_b_c_e": [-2.44, -2.44, -2.35]}}, "framework's_bonds": {"ideal": 48, "lost": 0, "new": 0}, "valence_edge": {"over_the_mean_potential_at_the_oxygen_cores_eV": 122.16, "elements'_shares": {"O": 0.98}}, "conduction_edge": {"over_the_mean_potential_at_the_oxygen_cores_eV": 126.2}}, "changes": {"from": "anatase TiO₂, stress-free", "1000 over the mean static permittivity": {"r²SCAN+rVV10": 48.4, "PBEsol": 47.9, "LDA": 47.8, "methods_agree_on_the_sign": "yes"}, "the permittivity between fields of ±1 MV/cm along the most polarisable axis": {"r²SCAN+rVV10": -42.9, "PBEsol": -47.1, "LDA": -38.6, "methods_agree_on_the_sign": "yes"}, "the gap, in eV": {"r²SCAN+rVV10": 1.49, "PBEsol": 1.33, "LDA": 1.36, "HSE06": 1.47, "dielectric-dependent hybrid": 2.16, "methods_agree_on_the_sign": "yes"}}, "r²SCAN+rVV10_structure": {"cell_A": [[3.819, 3.819, 0.007], [3.815, -3.815, 0.0], [-0.009, -0.009, -9.912]], "fractional_positions": {"Ga": "0.0000 0.4896 0.5000; 0.2500 0.2604 0.2500; 0.7500 0.2604 0.7500; 0.5000 0.4896 0.0000", "Ta": "0.5000 0.0106 0.5000; 0.0000 0.0106 0.0000; 0.2500 0.7394 0.7500; 0.7500 0.7394 0.2500", "O": "0.0001 0.5023 0.2968; 0.9999 0.5023 0.7032; 0.0038 0.0021 0.7954; 0.5038 0.0021 0.2954; 0.2501 0.2477 0.0468; 0.2499 0.2477 0.4532; 0.4962 0.0021 0.7046; 0.9962 0.0021 0.2046; 0.2538 0.7479 0.5454; 0.2462 0.7479 0.9546; 0.5001 0.5023 0.7968; 0.7501 0.2477 0.5468; 0.7538 0.7479 0.0454; 0.7462 0.7479 0.4546; 0.7499 0.2477 0.9532; 0.4999 0.5023 0.2032"}}, "run_times": ["a search with the learned potential PET-MAD (24 atoms): 74 s on 16 vCPUs (Intel Xeon).", "a search with the learned potential PET-MAD (24 atoms): 228 s on 32 vCPUs (AMD EPYC).", "PBEsol relaxation in VASP, 3 runs (24 atoms): 109 to 273 s each on 16 vCPUs (AMD EPYC, Intel Xeon).", "PBEsol forces on displaced atoms in VASP (24 atoms): 932 s on 16 vCPUs (Intel Xeon).", "r²SCAN+rVV10 relaxation in VASP (24 atoms): 1,020 s on 16 vCPUs (AMD EPYC).", "PBEsol permittivity and Born charges by perturbation theory in VASP, 2 runs (24 atoms): 497 to 581 s each on 16 vCPUs (AMD EPYC).", "r²SCAN+rVV10 forces on displaced atoms in VASP, 3 runs (24 atoms): 433 to 817 s each on 16 vCPUs (AMD EPYC).", "r²SCAN+rVV10 forces on a crystal that slides across the grid in VASP, 2 runs (24 atoms): 316 to 556 s each on 16 vCPUs (AMD EPYC, Intel Xeon).", "r²SCAN+rVV10 relaxation under constant forces in VASP (24 atoms): 739 s on 16 vCPUs (AMD EPYC).", "r²SCAN+rVV10 levels on a fine mesh in VASP (24 atoms): 459 s on 16 vCPUs (AMD EPYC).", "PBEsol relaxation under constant forces in VASP (24 atoms): 130 s on 16 vCPUs (AMD EPYC).", "PBEsol levels on a fine mesh in VASP, 2 runs (24 atoms): 265 to 331 s each on 16 vCPUs (AMD EPYC).", "LDA relaxation in VASP (24 atoms): 252 s on 16 vCPUs (Intel Xeon).", "LDA forces on displaced atoms in VASP, 2 runs (24 atoms): 151 to 420 s each on 16 vCPUs (AMD EPYC, Intel Xeon).", "LDA permittivity and Born charges by perturbation theory in VASP (24 atoms): 520 s on 16 vCPUs (AMD EPYC).", "LDA relaxation under constant forces in VASP (24 atoms): 122 s on 16 vCPUs (AMD EPYC).", "LDA levels on a fine mesh in VASP (24 atoms): 190 s on 16 vCPUs (Intel Xeon).", "HSE06 single point in VASP (24 atoms): 1,830 s on 32 vCPUs (AMD EPYC).", "dielectric-dependent hybrid single point in VASP (24 atoms): 1,469 s on 32 vCPUs (AMD EPYC)."]}